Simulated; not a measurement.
{"formula": "TlPrTe2", "space_group": "R-3m", "property": "refractive index and optical absorption", "method": {"name": "r²SCAN+rVV10 by independent particles, moved to HSE06's gap, without excitons, local fields, phonons or spin–orbit coupling", "program": "our DFT code"}, "notes": ["If p, d or f levels of Tl and Te form a band edge, spin–orbit coupling mixes them, which can brighten a weak or forbidden transition, though not one that parity forbids. The 4f electrons of Pr are held in the core, so every transition from or to them is missing, and the real crystal can absorb light below these onsets.", "The onsets share the error of HSE06's gap. In our tests on six semiconductors with 4f electrons in the core, HSE06's gap was narrower than the measured one, mostly an edge of absorption, by 0.35 eV on average and by up to 0.6.", "Coordinates of k are in the reciprocal axes of the conventional cell.", "The remaining notes are on the crystal's structure and ground state.", "Pr is calculated as trivalent, with its 4f electrons held in the core, so their moment and levels are left out. Its PAW file is pslibrary's, regenerated with an added f projector that was set by agreement with VASP.", "Without spin–orbit coupling, a narrow gap in r²SCAN+rVV10 of a compound of Sb, Te, Hg or Tl can be too wide as well as too narrow.", "With spin–orbit coupling a gap in r²SCAN+rVV10 is usually too narrow, so it needn't be nearer the real one than the gap without.", "The ground state's values with spin–orbit coupling are our DFT code's without it, plus the changes that VASP finds in r²SCAN, since our DFT code can't add it with our PAW files that hold 4f electrons in the core."], "caution": "Some of these results are doubtful; see the notes after them.", "values": {"refractive_index_at_long_wavelengths": 2.99, "electronic_permittivity": 8.93, "refractive_index_at_589_nm": 3.54, "birefringence_at_long_wavelengths": 0.007, "birefringence_at_589_nm": 0.008, "abbe_number": null, "onset_of_direct_absorption_at_1_per_μm_eV": 2.18, "onset_above_band_gap_eV": 1.23, "onset_of_direct_absorption_at_10_per_μm_eV": 2.74, "direct_absorption_at_589_nm_per_μm": 0.097, "efficiency_of_an_ideal_solar_cell_0.5_μm_thick_by_direct_absorption_percent": 6.4}, "structure": {"cell": {"a": 4.561, "c": 24.214}, "sites": [["Tl", "3a", 0, 0, 0], ["Pr", "3b", 0, 0, 0.5], ["Te", "6c", 0, 0, 0.2418]], "relaxed_in": "r²SCAN+rVV10", "starting_structure": "a calculated one from the Materials Project"}, "ground_state": {"method": "r²SCAN+rVV10", "program": "our DFT code", "energy_above_hull_meV_per_atom": 0, "magnetic_order_without_4f_moments": "none"}, "notes_on_the_results": {"notes": ["Every transition is moved up by 0.31 eV, which makes the least direct gap 1.81 eV, as in HSE06. The band gap in HSE06 is 0.95 eV, and without phonons nothing is absorbed between the two.", "The transition across r²SCAN+rVV10's least direct gap, at the zone-boundary point k = (0, 0, 1.5), is weak: its Kane energy 2|p|²/m is 0.04 eV, as a mean over polarisations (0.06 across c and 0.00 along c). That is summed over the 2 transitions within about 0.03 eV of the lowest. The first transition at that point whose mean Kane energy is 1 eV or more lies 0.98 eV higher.", "Direct absorption that is under 1 per μm, but can still matter in a thick piece, begins at the least direct gap of 1.81 eV.", "The polarisations' onsets lie close together: their spread, from where one reaches 1 per μm to where all do, is 0.05 eV.", "Up to 9 eV, the mean ε₂, smoothed, has peaks of 13 at 3.0 eV and 19 at 4.5 eV.", "Light of 589 nm lies above the direct gap, so the index there is the real part of a complex one, which we haven't tested and which can change fast with the wavelength. The mean index rises by 0.5511 from 656 to 486 nm, for an Abbe number of 4.6, which doesn't count, since the crystal absorbs at or near those wavelengths.", "Sunlight (AM1.5G) offers 50.9 mA/cm² above the band gap of 0.95 eV, of which a film 500 nm thick on a mirror, with no reflection at its front, absorbs 11.2 by direct transitions. With only the radiative loss of a perfect absorber with that gap, a film's efficiency would be 6.4%. With so indirect a gap a real film also absorbs with a phonon's help, as silicon does, and could be far more efficient.", "Spin–orbit coupling, which is left out, narrows the least direct gap by an estimated 0.17 eV, and may move the onsets by as much. The absorption at 589 nm could then be much stronger.", "The remaining notes are on the crystal's structure and ground state.", "The ground state's band edges weren't searched for again with spin–orbit coupling, so its gap with that may be too wide."], "on_the_method": {"known_error": "We have no test with 4f electrons held in the core, and in our tests on 54 other crystals with direct gaps over 1.2 eV, it missed the refractive index measured below the gap by 3% on average."}}, "run_times": {"this_property": ["Our DFT code, HSE06 single point with band energies (4 atoms, 108 k-points, bands at 2 k-points): 35 s on 16 vCPUs (AMD EPYC).", "Our DFT code, r²SCAN+rVV10 single point with independent-particle optics, 2 runs (4 atoms, 256 k-points): 12 s (1 k-point for the optics, 15 empty bands) and 2.9 min (31 empty bands) on 4 vCPUs (AMD EPYC).", "Together these used 22 vCPU-minutes."]}}